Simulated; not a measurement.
{"formula": "Sn3S4", "space_group": "R-3m", "property": "Seebeck coefficient against doping and temperature", "of": {"carriers": "holes"}, "method": {"name": "Boltzmann equation at a constant relaxation time, on r²SCAN's bands with spin–orbit coupling and without rVV10", "program": "The DFT code and BoltzTraP2 26.3.1", "known_error": "In our tests on six undoped semimetals at 300 K, it had the wrong sign in four, and missed the measured coefficients by 9 to 177 μV/K. In later tests with the DFT code on ScAs and WSi₂, whose bands overlap by over 1 eV, it had the right signs, and missed their small coefficients by up to 7 μV/K. Our only test on a doped crystal whose bands overlap by over 0.1 eV in r²SCAN was Cu₃SbSe₄, which is really a semiconductor, and there it missed measured coefficients by up to 340 μV/K."}, "notes": ["Each mass is that of one parabolic band with as many holes and the same conductivity or Seebeck coefficient. Those are of the holes alone, and count the undoped crystal's own among them.", "The values without an axis are for grains of all orientations side by side.", "While one sign of carrier conducts, the coefficient depends on how the relaxation time changes with energy, and not on its length. The second set of values has scattering in proportion to the density of states, which in doped crystals missed measurements by more, nearly always falling short, and sometimes had the wrong sign. Among undoped semimetals it had the measured sign in CoSi, NbP, NbAs, TaAs and ScAs, but on r²SCAN's bands not in Fe₂VAl.", "Doping only moves the Fermi level in the static crystal's bands, which is crude at 10²¹ per cm³. Phonon drag and polarons are left out, and whether the crystal can be so doped or so heated isn't calculated."], "caution": "Some of these results are doubtful; see the notes after them.", "structure": {"cell": {"a": 3.913, "c": 37.184}, "sites": [["Sn", "3a", 0, 0, 0], ["Sn", "6c", 0, 0, 0.2407], ["S", "6c", 0, 0, 0.1283], ["S", "6c", 0, 0, 0.3748]], "relaxed_in": "r²SCAN+rVV10", "starting_structure": "a calculated one from the Alexandria database"}, "values": {"net_doping_per_cm3": [1e+18, 1e+19, 1e+20, 1e+21], "seebeck_coefficient_microvolt_per_K": {"300 K": [13, 13, 14, 10], "600 K": [10, 10, 11, 14], "900 K": [12, 12, 13, 21]}, "seebeck_coefficient_with_scattering_by_density_of_states_microvolt_per_K": {"300 K": [-4, -4, -3, 14], "600 K": [8, 8, 8, 12], "900 K": [17, 17, 17, 16]}, "seebeck_coefficient_by_axis_microvolt_per_K": {"a": {"300 K": [13, 13, 15, 11], "600 K": [9, 10, 11, 14], "900 K": [11, 11, 12, 20]}, "c": {"300 K": [11, 11, 10, 2], "600 K": [13, 13, 13, 13], "900 K": [17, 17, 18, 29]}}, "conductivity_over_relaxation_time_1e18_per_ohm_m_s": {"300 K": [100, 100, 110, 120], "600 K": [110, 110, 110, 120], "900 K": [120, 120, 120, 120]}, "conductivity_over_relaxation_time_by_axis_1e18_per_ohm_m_s": {"a": {"300 K": [130, 130, 140, 160], "600 K": [140, 140, 140, 160], "900 K": [150, 150, 150, 160]}, "c": {"300 K": [46, 46, 47, 50], "600 K": [46, 46, 46, 49], "900 K": [47, 47, 47, 51]}}, "undoped_seebeck_coefficient_microvolt_per_K": {"300 K": 13, "600 K": 10, "900 K": 12}, "undoped_seebeck_coefficient_with_scattering_by_density_of_states_microvolt_per_K": {"300 K": -4, "600 K": 8, "900 K": 17}, "undoped_seebeck_coefficient_by_axis_microvolt_per_K": {"a": {"300 K": 13, "600 K": 9, "900 K": 11}, "c": {"300 K": 11, "600 K": 13, "900 K": 17}}, "undoped_conductivity_over_relaxation_time_1e18_per_ohm_m_s": {"300 K": 100, "600 K": 110, "900 K": 120}, "undoped_conductivity_over_relaxation_time_by_axis_1e18_per_ohm_m_s": {"a": {"300 K": 130, "600 K": 140, "900 K": 150}, "c": {"300 K": 46, "600 K": 46, "900 K": 47}}, "undoped_carriers_of_each_sign_per_cm3": {"300 K": 8.9e+20, "600 K": 1e+21, "900 K": 1.2e+21}, "fermi_level_below_the_valence_band_top_eV": {"300 K": [0.41, 0.41, 0.42, 0.49], "600 K": [0.41, 0.41, 0.41, 0.49], "900 K": [0.41, 0.41, 0.42, 0.48]}, "conductivity_mass_in_electron_masses": {"300 K": [0.4, 0.4, 0.41, 0.51], "600 K": [0.45, 0.45, 0.46, 0.56], "900 K": [0.51, 0.52, 0.52, 0.61]}, "seebeck_mass_in_electron_masses": {"300 K": [1.3, 1.3, 1.4, 0.91], "600 K": [1.0, 1.0, 1.0, 0.94], "900 K": [1.0, 1.0, 1.0, 1.1]}, "highest_power_factor_over_relaxation_time_1e10_W_per_m_K2_s": {"300 K": 2.9, "600 K": 2.4, "900 K": 5.4}, "doping_at_that_power_factor_per_cm3": {"300 K": 5e+20, "600 K": 8e+20, "900 K": 1e+21}, "seebeck_coefficient_at_that_power_factor_microvolt_per_K": {"300 K": 16, "600 K": 14, "900 K": 21}, "overlap_of_these_bands_eV": 0.88}, "ground_state": {"method": "r²SCAN+rVV10", "program": "dft", "energy_above_hull_meV_per_atom": 97, "magnetic_order": "none"}, "notes_on_the_results": {"notes": ["The undoped crystal's own electrons and holes change the coefficient by 10 μV/K or more up to 10²¹ per cm³ at 300 K, up to 10²¹ at 600 K and up to 10²¹ at 900 K, and the second set's often at heavier doping and lower temperature too. Those values hang on the overlap, and on giving electrons and holes the same relaxation time. r²SCAN can close a real gap. HSE06 gives these bands no gap.", "The bands have an overlap of 0.88 eV, against an overlap of 0.89 eV without spin–orbit coupling. A narrow gap or an overlap can change much with the method, and these results with it.", "Within 0.3 eV of their top, the valence bands have maxima at a point near k = (0.04, 0.04, 0) (4 valleys). Here k is in the reciprocal axes of the conventional cell. Valleys with a barrier of under 15 meV between them count as one.", "BoltzTraP2 interpolated the bands from 735 k-points that symmetry leaves distinct, and misses further points in and around the overlap by about 5 meV.", "If the real crystal has a gap, even HSE06 may leave it too narrow or closed, since the structure was relaxed without one, which can move the bonds that set it.", "The undoped values hang on the overlap, and the coefficient above all on the assumption that electrons and holes have the same relaxation time. At 300 K the two sets disagree even in its sign, so the bands alone don't settle it.", "The highest power factor is sought among the dopings of 10¹⁷ to 10²¹ per cm³ that give the coefficient the carriers' own sign, and leave the Fermi level within 0.5 eV of the overlap. At 900 K it is still rising at one of those limits. At 300, 600 and 900 K its coefficient is under 100 μV/K in size, so the carriers' own conduction of heat would leave a poor thermoelectric."]}, "run_times": {"this_property": ["r²SCAN single point, 2 runs (7 atoms): 5 s (100 k-points) and 9 s (675 k-points) on 4 vCPUs (AMD EPYC).", "r²SCAN single point with band energies (7 atoms, 338 k-points, bands at 160 k-points): 6 s on 16 vCPUs (AMD EPYC).", "r²SCAN+SOC single point with band energies, 4 runs (7 atoms, 432 k-points): from 18 s (bands at 266 k-points) to 53 s (bands at 206 k-points) on 16 vCPUs (Intel Xeon), summing to 2.1 min.", "BoltzTraP2, band interpolation and Boltzmann transport (7 atoms, 4 bands, 735 irreducible k-points): 18 s on 4 vCPUs (Intel Xeon).", "BoltzTraP2, band interpolation and search for valleys (7 atoms, 4 bands, 735 irreducible k-points): 17 s on 4 vCPUs (Intel Xeon).", "Together these used 39 vCPU-minutes."]}}